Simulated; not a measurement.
{"formula": "CsWAsO6", "space_group": "Ima2", "property": "refractive index and optical absorption", "method": {"name": "r²SCAN by independent particles, moved to HSE06's gap, without excitons, local fields, phonons or spin–orbit coupling", "program": "dft", "known_error": "In our tests on 54 crystals with direct gaps over 1.2 eV, it missed the refractive index measured below the gap by 3% on average, while Abbe numbers were about a quarter too high, and absorption near the edge was often only half the measured."}, "notes": ["If p, d or f levels of W form a band edge, spin–orbit coupling mixes them, which can brighten a weak or forbidden transition, though not one that parity forbids, and can shrink the spread between polarisations.", "The onsets share the error of HSE06's gap. In our tests on 25 oxides of early transition metals to which it gave 2 to 4 eV, HSE06 missed the measured gap, mostly an edge of absorption, by 0.4 eV on average, and was usually too wide.", "Coordinates of k are in the reciprocal axes of the conventional cell.", "The remaining notes are on the crystal's structure and ground state.", "The gap in r²SCAN is typically 20 to 30% too narrow, by our tests."], "structure": {"cell": {"a": 6.803, "b": 9.901, "c": 7.295}, "sites": [["Cs", "4b", 0.25, 0.132, 0], ["W", "4b", 0.25, 0.7426, 0.2614], ["As", "4a", 0, 0, 0.4897], ["O", "4b", 0.25, 0.064, 0.4894], ["O", "4b", 0.25, 0.6779, 0.4933], ["O", "8c", 0.0543, 0.6262, 0.813], ["O", "8c", 0.0548, 0.6246, 0.169]], "relaxed_in": "r²SCAN", "starting_structure": "a guess, made by putting other elements into another crystal's structure, and relaxing or resizing it with learned potentials"}, "values": {"refractive_index_at_long_wavelengths": 2.09, "electronic_permittivity": 4.36, "refractive_index_at_589_nm": 2.16, "refractive_index_at_589_nm_by_polarisation": {"along a": 2.12, "along b": 2.2, "along c": 2.15}, "birefringence_at_long_wavelengths": 0.06, "birefringence_at_589_nm": 0.079, "abbe_number": 22, "onset_of_direct_absorption_at_1_per_μm_eV": 4.09, "onset_above_band_gap_eV": 0.27, "onset_of_direct_absorption_at_10_per_μm_eV": 4.35, "direct_absorption_at_589_nm_per_μm": 0, "efficiency_of_an_ideal_solar_cell_0.5_μm_thick_by_direct_absorption_percent": 0.0}, "ground_state": {"method": "r²SCAN", "program": "dft", "energy_above_hull_meV_per_atom": 10, "magnetic_order": "none"}, "notes_on_the_results": {"notes": ["Every transition is moved up by 1.08 eV, which makes the least direct gap 4.05 eV, as in HSE06. The band gap in HSE06 is 3.81 eV, and without phonons nothing is absorbed between the two.", "The transition across r²SCAN's least direct gap, at the zone-boundary point k = (0.5, 0.5, 0), is weak: its Kane energy 2|p|²/m is 0.34 eV, as a mean over polarisations (0.00 along a, 0.00 along b and 1.0 along c). The first transition at that point whose mean Kane energy is 1 eV or more lies 0.50 eV higher.", "Some polarisation reaches 1 per μm at 4.05 eV, and at 4.29 eV all of them do, a spread of 0.24 eV. By axis, it is first reached at 4.29 eV along a, 4.22 eV along b and 4.05 eV along c.", "Up to 11 eV, the mean ε₂, smoothed by 0.1 eV, has a peak of 6.4 at 5.9 eV."]}, "run_times": {"this_property": ["HSE06 single point with band energies (18 atoms, 48 k-points, bands at 3 k-points): 55 s on 16 vCPUs (Intel Xeon).", "r²SCAN single point with independent-particle optics (18 atoms, 4×4×4 k-mesh, 138 bands, k·p interpolation between the k-points): 92 s on 4 vCPUs (Intel Xeon).", "r²SCAN single point with independent-particle optics (18 atoms, 4×4×4 k-mesh, 1 k-point for the optics, 39 empty bands): 36 s on 4 vCPUs (Intel Xeon).", "Together these used 23 vCPU-minutes."]}}